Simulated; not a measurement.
{"formula": "Pd2Pt4Cu3", "space_group": "P3m1", "property": "electric field gradients and quadrupole couplings", "method": {"name": "r²SCAN", "program": "our DFT code", "known_error": "In our tests on 74 crystals, 83 quadrupole couplings of various elements lay typically 10% from the measured ones, and within 25% four times in five, though small ones can be far off."}, "notes": ["The gradients are for atoms at rest. Vzz is the tensor's principal value of largest size. A coupling is the size of eQVzz/h, for the isotope's tabulated quadrupole moment Q (Stone, IAEA, INDC(NDS)-0833, 2021). A site's number counts its element's sites in the structure's order. The gradients are calculated with harder PAW data than usual, which can change the gradients at elements other than Pt by about a tenth.", "Spin–orbit coupling is left out, which can move the gradients at and beside Pt. In our tests it moved some heavy elements' by next to nothing, and Bi's in Bi₂Se₃ by over half."], "caution": "Some of these results are doubtful; see the notes after them.", "values": {"sites": {"Pd1": {"Vzz_1e21_V_per_m2": -2.96, "asymmetry": 0.0, "isotope": "105Pd", "quadrupole_coupling_size_MHz": 47.2, "highest_NQR_line_MHz": 14.2}, "Pd2": {"Vzz_1e21_V_per_m2": -1.44, "asymmetry": 0.0, "isotope": "105Pd", "quadrupole_coupling_size_MHz": 23.0, "highest_NQR_line_MHz": 6.89}, "Cu1": {"Vzz_1e21_V_per_m2": -1.39, "asymmetry": 0.0, "isotope": "63Cu", "quadrupole_coupling_size_MHz": 7.41, "highest_NQR_line_MHz": 3.7}, "Cu2": {"Vzz_1e21_V_per_m2": -0.85, "asymmetry": 0.0, "isotope": "63Cu", "quadrupole_coupling_size_MHz": 4.54, "highest_NQR_line_MHz": 2.27}, "Cu3": {"Vzz_1e21_V_per_m2": -0.9, "asymmetry": 0.0, "isotope": "63Cu", "quadrupole_coupling_size_MHz": 4.81, "highest_NQR_line_MHz": 2.41}}}, "structure": {"cell": {"a": 2.705, "c": 20.297}, "sites": [["Pd", "1a", 0, 0, 0], ["Pd", "1a", 0, 0, 0.2071], ["Pt", "1a", 0, 0, 0.3394], ["Pt", "1a", 0, 0, 0.5491], ["Pt", "1b", "1/3", "2/3", 0.6708], ["Pt", "1b", "1/3", "2/3", 0.8812], ["Cu", "1a", 0, 0, 0.776], ["Cu", "1b", "1/3", "2/3", 0.1036], ["Cu", "1b", "1/3", "2/3", 0.4441]], "relaxed_in": "r²SCAN", "starting_structure": "a calculated one from the Alexandria database"}, "ground_state": {"method": "r²SCAN", "program": "our DFT code", "energy_above_hull_meV_per_atom": 76, "magnetic_order": "none"}, "notes_on_the_results": {"notes": ["At Pt2, a coarser mesh of k-points changes the gradient by 20%.", "At Pt3, a coarser mesh of k-points changes the gradient by 17%.", "At Pt4, a coarser mesh of k-points changes the gradient by 24%.", "By Löwdin's projections, Pt1's d orbitals hold 9.01 electrons, and dxy + dx²−y² − (dxz + dyz)/2 − dz² is −0.27, with z along the axis of Vzz; Pt2's d orbitals hold 9.02 electrons, and dxy + dx²−y² − (dxz + dyz)/2 − dz² is −0.26, with z along the axis of Vzz; Pt3's d orbitals hold 9.02 electrons, and dxy + dx²−y² − (dxz + dyz)/2 − dz² is −0.27, with z along the axis of Vzz. These counts move charge from anions to cations, so they compare only between sites with like neighbours, and to about 0.03 electron. A positive imbalance makes Vzz more positive, but uneven p orbitals, which aren't counted, often outweigh it.", "The gradient at Pd1, Pd2, Pt1, Pt2, Pt3 and Pt4 is what is left of large parts that cancel. In our repeats of gradients over 0.3 × 10²¹ V/m² that passed our other checks, our DFT code's and VASP's sizes differed by over a quarter at 3 of 36 sites of Pd and 12 of 55 of Pt.", "At Pd1, Pd2, Cu1, Cu2 and Cu3, a coarser mesh of k-points may change the gradient by up to a quarter, or by 0.04 × 10²¹ V/m² where it is small."]}, "run_times": {"this_property": ["Our DFT code, r²SCAN single point with electric field gradients, 2 runs (9 atoms, 800 eV cutoff): 96 s (2,116 k-points) and 2.4 min (3,600 k-points) on 16 vCPUs (Intel Xeon).", "Our DFT code, r²SCAN single point (9 atoms, 900 k-points): 1.7 min on 4 vCPUs (Intel Xeon).", "Together these used 70 vCPU-minutes."]}}